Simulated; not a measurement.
{"material": "amorphous SnSrO₃ on GaN", "family": "amorphous insulators on GaN and silicon carbide", "design": {"channel": "GaN", "host": "Sr", "guest": "Sn", "share": 0.5, "nitrogen": 0}, "what": "one cell of amorphous SnSrO₃", "formula": "Sn21Sr21O63", "method": "Quenched from the melt with the learned potential PET-MAD, which also gave the vibrations, and relaxed with its cell in r²SCAN (our DFT code). The gap with vibrations is from one snapshot, so its difference from the gap at rest is noisy. A gap is at Γ. It passes over one filled level for every 20 anions, and up to as many empty ones that are spread over fewer than ten atoms. The optical permittivity is from r²SCAN in VASP.", "check_against_measurements": {"summary": "Barriers for holes were compared with 18 photoemission values from three groups, mostly of simple oxides on GaN. A change of insulator within one group's values was 0.63 eV off, against 1.03 eV for predicting no change, but among the metal oxides alone it was hardly better than predicting no change. Barriers for electrons failed the same check (1.6 eV off, no better than no change), and oxynitrides, the interface's own dipole and the other properties are unchecked.", "properties": {"barrier for holes": {"bar": "missed, with an error in a change of 0.63 eV, where 0.5 was allowed and predicting no change gives 1.03", "least_change_taken_as_resolved": "0.65 eV"}}, "failed": {"barrier for electrons": "an error in a change of 1.63 eV, against a bar of 0.50 and 1.60 for predicting no change"}}, "known_limit": "Against 12 measured cases on GaN and SiC, ten of this method's conduction edges were within about 0.8 eV, as often high as low. MgO's was about 3 eV too low, and that of an oxide of Al and Ti 1.5 eV too high. So a change in the barrier for electrons between insulators was no better than predicting none.", "caveats": ["By our own rule, a cell is partly crystallised if its cations' strongest Bragg peak is over half a perfect crystal's. Glassy ones have 0.15 to 0.4 of it, and some lie between.", "The hybrid's gaps of these glasses can miss those of real films by about 2 eV either way. Silica's is 9.9 eV against a measured 8.9 (Afanas'ev and Stesmans, 2000), and MgO's barriers on GaN are 2.3 eV for holes and 0.1 for electrons, against a measured 1.2 and 2.8 (Supardan and colleagues, 2019)."], "quench_ps": 13.8, "partly_crystallised": false, "density_g_cm3": 5.367, "optical_permittivity_zz": 3.647, "gap_ev": {"r2scan": 1.962, "hse06": 2.949, "dielectric_dependent_pbe0": 3.9, "dielectric_dependent_pbe0_with_vibrations": 3.706}, "cations": {"Sn": {"anions_around": 5.143, "median_bond_angstrom": 2.051}, "Sr": {"anions_around": 6.429, "median_bond_angstrom": 2.556}}, "largest_force_left_ev_angstrom": 0.359, "structure_from_learned_potential": {"lattice_angstrom": [[11.995, 0.0, 0.0], [0.0, 11.995, 0.0], [0.0, 0.0, 11.995]], "sites_fractional": [["O", 0.0175, 0.7502, 0.6361], ["Sn", 0.1653, 0.991, 0.4228], ["Sn", 0.9962, 0.9117, 0.5895], ["Sr", 0.3598, 0.6724, 0.8873], ["Sn", 0.6872, 0.1811, 0.3349], ["O", 0.5621, 0.9829, 0.9986], ["O", 0.485, 0.3234, 0.1011], ["Sn", 0.4231, 0.1947, 0.1981], ["O", 0.9824, 0.484, 0.0624], ["O", 0.4035, 0.4386, 0.5793], ["Sn", 0.0335, 0.2016, 0.6157], ["O", 0.8133, 0.2995, 0.057], ["O", 0.1949, 0.7801, 0.2142], ["Sn", 0.7376, 0.9566, 0.4598], ["O", 0.8051, 0.951, 0.0564], ["O", 0.6819, 0.1283, 0.1676], ["O", 0.0102, 0.3976, 0.2793], ["O", 0.526, 0.6503, 0.4741], ["O", 0.9988, 0.6325, 0.3859], ["Sn", 0.9698, 0.6982, 0.7918], ["O", 0.2817, 0.2389, 0.2656], ["O", 0.3218, 0.8574, 0.0531], ["Sn", 0.6981, 0.8755, 0.9467], ["O", 0.959, 0.315, 0.5024], ["O", 0.5274, 0.2421, 0.3267], ["O", 0.0997, 0.7955, 0.8598], ["O", 0.4391, 0.305, 0.8645], ["Sr", 0.1859, 0.4816, 0.6844], ["O", 0.259, 0.0287, 0.8765], ["O", 0.8327, 0.6345, 0.6988], ["O", 0.8831, 0.2532, 0.6889], ["Sr", 0.2607, 0.8868, 0.7359], ["Sr", 0.7747, 0.0749, 0.716], ["Sr", 0.9763, 0.1944, 0.3362], ["O", 0.5156, 0.5367, 0.255], ["O", 0.0043, 0.7353, 0.1165], ["O", 0.677, 0.9079, 0.7889], ["O", 0.374, 0.1332, 0.0415], ["Sr", 0.1709, 0.7114, 0.474], ["O", 0.9589, 0.1178, 0.1557], ["Sn", 0.5325, 0.9761, 0.7252], ["Sr", 0.2526, 0.2221, 0.8357], ["O", 0.8325, 0.8994, 0.5891], ["O", 0.2923, 0.5963, 0.3614], ["O", 0.5837, 0.1294, 0.7691], ["O", 0.8228, 0.1288, 0.9064], ["Sr", 0.6114, 0.5552, 0.0816], ["Sn", 0.8022, 0.3444, 0.5721], ["O", 0.03, 0.5434, 0.8268], ["Sr", 0.617, 0.913, 0.1959], ["Sr", 0.5219, 0.2998, 0.6803], ["Sn", 0.8191, 0.1268, 0.0724], ["O", 0.4243, 0.0241, 0.2358], ["O", 0.2655, 0.4599, 0.8636], ["Sr", 0.8384, 0.7001, 0.4931], ["Sr", 0.8953, 0.3484, 0.8802], ["O", 0.4613, 0.5421, 0.9715], ["Sn", 0.1418, 0.7914, 0.0401], ["O", 0.1937, 0.632, 0.0109], ["O", 0.1083, 0.1379, 0.478], ["Sr", 0.3014, 0.3911, 0.3958], ["Sr", 0.4506, 0.029, 0.4528], ["O", 0.8267, 0.4885, 0.4853], ["O", 0.1621, 0.924, 0.5776], ["O", 0.0867, 0.3056, 0.9317], ["Sr", 0.9708, 0.904, 0.2168], ["Sn", 0.7054, 0.5582, 0.7679], ["O", 0.7972, 0.3045, 0.2975], ["O", 0.1559, 0.2825, 0.677], ["Sn", 0.3115, 0.8964, 0.229], ["O", 0.6722, 0.2758, 0.4981], ["O", 0.9922, 0.0497, 0.6887], ["Sn", 0.3921, 0.9805, 0.9648], ["Sn", 0.4458, 0.5946, 0.6071], ["Sr", 0.8513, 0.6519, 0.0474], ["Sn", 0.4392, 0.6563, 0.3285], ["Sn", 0.9904, 0.4731, 0.4282], ["Sn", 0.8776, 0.3996, 0.1717], ["O", 0.0154, 0.9076, 0.4209], ["O", 0.1723, 0.0146, 0.2603], ["O", 0.819, 0.101, 0.4247], ["Sr", 0.1595, 0.1491, 0.1031], ["Sn", 0.1274, 0.4689, 0.9652], ["O", 0.0936, 0.9495, 0.0521], ["O", 0.617, 0.9802, 0.5759], ["Sr", 0.9769, 0.9687, 0.9017], ["O", 0.5531, 0.6126, 0.733], ["O", 0.7021, 0.4076, 0.6943], ["O", 0.3093, 0.6686, 0.6609], ["O", 0.1403, 0.4778, 0.4918], ["Sn", 0.3812, 0.4034, 0.9892], ["O", 0.3002, 0.8932, 0.404], ["O", 0.8643, 0.7908, 0.8863], ["O", 0.6222, 0.0282, 0.3608], ["O", 0.3949, 0.016, 0.6443], ["Sr", 0.5805, 0.1944, 0.9643], ["O", 0.7764, 0.5236, 0.2015], ["O", 0.2406, 0.4119, 0.0838], ["Sr", 0.1271, 0.5868, 0.2085], ["Sr", 0.6545, 0.4475, 0.3566], ["O", 0.766, 0.8354, 0.3541], ["O", 0.4413, 0.8749, 0.834], ["O", 0.6634, 0.7514, 0.0452], ["O", 0.4548, 0.7998, 0.2558], ["O", 0.7484, 0.5179, 0.9172]]}, "structure_after_r2scan": {"lattice_angstrom": [[11.943, -0.145, 0.24], [-0.145, 11.061, -0.171], [0.24, -0.171, 12.518]], "sites_fractional": [["O", 0.0145, 0.7495, 0.6533], ["Sn", 0.1695, 0.0064, 0.4116], ["Sn", 0.0016, 0.9101, 0.5803], ["Sr", 0.3683, 0.6831, 0.8936], ["Sn", 0.6901, 0.1897, 0.3576], ["O", 0.5682, 0.9957, 0.9821], ["O", 0.4966, 0.336, 0.0713], ["Sn", 0.4376, 0.2153, 0.1895], ["O", 0.9946, 0.4496, 0.0574], ["O", 0.3926, 0.4304, 0.5798], ["Sn", 0.0261, 0.2251, 0.6016], ["O", 0.769, 0.2792, 0.0801], ["O", 0.1876, 0.7829, 0.2002], ["Sn", 0.7305, 0.9499, 0.4699], ["O", 0.7729, 0.9334, 0.0735], ["O", 0.7746, 0.0775, 0.2443], ["O", 0.0173, 0.3977, 0.2869], ["O", 0.4749, 0.681, 0.4765], ["O", 0.9999, 0.6469, 0.3599], ["Sn", 0.9658, 0.7202, 0.8079], ["O", 0.305, 0.2773, 0.2636], ["O", 0.3237, 0.8668, 0.0453], ["Sn", 0.706, 0.8706, 0.9368], ["O", 0.9373, 0.3183, 0.4971], ["O", 0.5701, 0.2643, 0.2772], ["O", 0.1071, 0.8066, 0.8668], ["O", 0.4448, 0.2719, 0.8425], ["Sr", 0.1624, 0.5191, 0.6926], ["O", 0.2564, 0.0387, 0.8723], ["O", 0.8084, 0.6315, 0.7827], ["O", 0.8808, 0.2697, 0.6921], ["Sr", 0.2568, 0.8922, 0.7258], ["Sr", 0.8088, 0.051, 0.7405], ["Sr", 0.9583, 0.1657, 0.3386], ["O", 0.5342, 0.5445, 0.2605], ["O", 0.9926, 0.7228, 0.1003], ["O", 0.6749, 0.8799, 0.7833], ["O", 0.3658, 0.1466, 0.0486], ["Sr", 0.1637, 0.7082, 0.4576], ["O", 0.9639, 0.1994, 0.1443], ["Sn", 0.5447, 0.9651, 0.721], ["Sr", 0.255, 0.2269, 0.7885], ["O", 0.8378, 0.9006, 0.5876], ["O", 0.2746, 0.5716, 0.3471], ["O", 0.6236, 0.1233, 0.7453], ["O", 0.8423, 0.1168, 0.9253], ["Sr", 0.6148, 0.5123, 0.089], ["Sn", 0.7867, 0.357, 0.5858], ["O", 0.0204, 0.5517, 0.8469], ["Sr", 0.6171, 0.9212, 0.2131], ["Sr", 0.5156, 0.2647, 0.6484], ["Sn", 0.8269, 0.1097, 0.0891], ["O", 0.438, 0.0334, 0.2251], ["O", 0.2783, 0.4649, 0.8484], ["Sr", 0.7409, 0.7102, 0.6204], ["Sr", 0.9002, 0.3338, 0.8894], ["O", 0.5028, 0.5262, 0.9165], ["Sn", 0.132, 0.803, 0.0439], ["O", 0.1978, 0.6333, 0.0066], ["O", 0.1192, 0.1685, 0.4658], ["Sr", 0.2555, 0.3657, 0.4333], ["Sr", 0.4533, 0.9195, 0.4705], ["O", 0.8217, 0.519, 0.512], ["O", 0.1689, 0.9218, 0.5584], ["O", 0.0973, 0.2913, 0.901], ["Sr", 0.9264, 0.8096, 0.2651], ["Sn", 0.6561, 0.5406, 0.8218], ["O", 0.8074, 0.3188, 0.3169], ["O", 0.1578, 0.3082, 0.6495], ["Sn", 0.3112, 0.907, 0.2152], ["O", 0.6593, 0.3044, 0.4943], ["O", 0.0128, 0.062, 0.676], ["Sn", 0.3931, 0.0001, 0.9564], ["Sn", 0.4396, 0.5955, 0.6136], ["Sr", 0.8581, 0.6123, 0.0164], ["Sn", 0.4223, 0.6428, 0.3251], ["Sn", 0.972, 0.4874, 0.4256], ["Sn", 0.8874, 0.3714, 0.1745], ["O", 0.0102, 0.9337, 0.418], ["O", 0.1887, 0.0406, 0.2591], ["O", 0.8048, 0.1122, 0.4687], ["Sr", 0.1714, 0.1899, 0.1152], ["Sn", 0.1366, 0.4648, 0.9531], ["O", 0.0875, 0.9736, 0.0629], ["O", 0.6136, 0.8885, 0.5814], ["Sr", 0.0388, 0.0246, 0.8971], ["O", 0.5642, 0.6336, 0.7117], ["O", 0.6724, 0.4117, 0.6992], ["O", 0.3109, 0.6824, 0.6763], ["O", 0.107, 0.5044, 0.511], ["Sn", 0.3925, 0.3869, 0.9561], ["O", 0.285, 0.8824, 0.3816], ["O", 0.8785, 0.8607, 0.8698], ["O", 0.6034, 0.0362, 0.3981], ["O", 0.417, 0.0314, 0.6405], ["Sr", 0.6222, 0.2199, 0.9334], ["O", 0.7956, 0.5221, 0.1854], ["O", 0.2537, 0.3987, 0.0538], ["Sr", 0.1347, 0.5663, 0.1959], ["Sr", 0.6836, 0.487, 0.357], ["O", 0.7411, 0.8185, 0.3629], ["O", 0.4338, 0.8842, 0.8262], ["O", 0.6696, 0.7029, 0.978], ["O", 0.4457, 0.7951, 0.2513], ["O", 0.726, 0.4403, 0.9258]]}, "run_times": ["r²SCAN and HSE06 on the channel's crystal in our DFT code (4 atoms): 11 s on 16 vCPUs (Intel Xeon).", "melt, quench and vibrations of the glass with PET-MAD, 6 runs (105 atoms): 1,059 to 1,743 s each on 4 vCPUs (AMD EPYC, Intel Xeon).", "r²SCAN relaxation of the glass in our DFT code, 6 runs (105 atoms): 160 to 940 s each on 16 vCPUs (AMD EPYC, Intel Xeon).", "levels of the glass in our DFT code, once with HSE06 and twice with dielectric-dependent PBE0, 6 runs (105 atoms): 333 to 503 s each on 16 vCPUs (AMD EPYC).", "melt and quench of the insulator on the channel with PET-MAD, 10 runs (287 atoms): 869 to 1,868 s each on 16 vCPUs (AMD EPYC, Intel Xeon).", "r²SCAN relaxation of the stack in our DFT code, 10 runs (377 atoms): 442 to 875 s each on 16 vCPUs (AMD EPYC, Intel Xeon)."]}